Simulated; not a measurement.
{"series": "surface segregation, as the face changes (dopant: Pb; crystal: Ge; cover: H)", "what_changes": "the face", "about": "These values are gathered from the members' own records, and the series may have further members that aren't given here. A pair of members is compared in the methods that have both. The methods disagree on it if two put it in opposite orders, each by more than any stated margin, and it's otherwise too close to tell if one is within that margin. Signs are counted likewise. A percentage is null where the mean size is within the margin. Agreement between methods doesn't show that they're right.", "quantities": [{"quantity": "the segregation energy from a deep layer to the lowest site in the outermost layer of the atoms that it replaces, with any cover left in place, in eV", "methods_and_checks": ["Plane-wave PAW DFT on slabs in the DFT code, with no zero-point terms. The structures were relaxed with r²SCAN+rVV10, and any other method is a single point on those. This sort of step missed our check against measurements. Against 6 measured segregation enthalpies on Si(001) and Ge(001), r²SCAN+rVV10 was off by 0.29 eV on average (53% of their mean size), and too low in 4. On the same structures the error was 0.30 eV (53%) in HSE06-D3(BJ), 0.26 eV (47%) in rev-vdW-DF2, 0.28 eV (51%) in RPBE. Of 9 differences over 0.3 eV between those cases, r²SCAN+rVV10 had the right sign in 8, and was off by 0.39 eV (72%) on average. The references are all one laboratory's, from growth that may not have reached equilibrium, and no compound was checked. RPBE has no dispersion term, so can put a state that dispersion binds, as it does a large adsorbed molecule, far too high. The methods' agreement is therefore also counted without it. "], "members": [{"member": "(001)-2×1, in a cell of four dimers", "r²SCAN+rVV10": -0.04, "HSE06-D3(BJ)": 0.02, "rev-vdW-DF2": -0.07, "RPBE": -0.08}, {"member": "(110)", "r²SCAN+rVV10": 0.13, "HSE06-D3(BJ)": 0.18, "rev-vdW-DF2": 0.08, "RPBE": 0.08, "ωB97M-V": 0.14}, {"member": "(111)", "r²SCAN+rVV10": 0.17, "HSE06-D3(BJ)": 0.22, "rev-vdW-DF2": 0.16, "RPBE": 0.16}], "agreement": {"margin": 0.03, "all methods but RPBE": {"on_each_member's_sign": {"agree": 2, "disagree": 0, "too_close_to_tell": 1}, "on_each_pair's_order": {"agree": 3, "disagree": 0}}, "all methods": {"on_each_member's_sign": {"agree": 2, "disagree": 0, "too_close_to_tell": 1}, "on_each_pair's_order": {"agree": 3, "disagree": 0}}, "HSE06-D3(BJ) against r²SCAN+rVV10": {"on_each_member's_sign": {"agree": 2, "disagree": 0, "too_close_to_tell": 1}, "on_each_pair's_order": {"agree": 3, "disagree": 0}, "mean_difference": 0.0533, "mean_absolute_difference_as_percent_of_the_mean_size": 47.1, "mean_absolute_difference_in_changes_between_members_as_percent_of_their_mean_size": 4.8}, "rev-vdW-DF2 against r²SCAN+rVV10": {"on_each_member's_sign": {"agree": 3, "disagree": 0}, "on_each_pair's_order": {"agree": 3, "disagree": 0}, "mean_difference": -0.03, "mean_absolute_difference_as_percent_of_the_mean_size": 26.5, "mean_absolute_difference_in_changes_between_members_as_percent_of_their_mean_size": 19.0}, "RPBE against r²SCAN+rVV10": {"on_each_member's_sign": {"agree": 3, "disagree": 0}, "on_each_pair's_order": {"agree": 3, "disagree": 0}, "mean_difference": -0.0333, "mean_absolute_difference_as_percent_of_the_mean_size": 29.4, "mean_absolute_difference_in_changes_between_members_as_percent_of_their_mean_size": 19.0}}}, {"quantity": "the segregation energy from a deep layer to the lowest site in the second outermost layer of the atoms that it replaces, with any cover left in place, in eV", "methods_and_checks": ["Plane-wave PAW DFT on slabs in the DFT code, with no zero-point terms. The structures were relaxed with r²SCAN+rVV10, and any other method is a single point on those. This sort of step missed our check against measurements. Against 6 measured segregation enthalpies on Si(001) and Ge(001), r²SCAN+rVV10 was off by 0.29 eV on average (53% of their mean size), and too low in 4. On the same structures the error was 0.30 eV (53%) in HSE06-D3(BJ), 0.26 eV (47%) in rev-vdW-DF2, 0.28 eV (51%) in RPBE. Of 9 differences over 0.3 eV between those cases, r²SCAN+rVV10 had the right sign in 8, and was off by 0.39 eV (72%) on average. The references are all one laboratory's, from growth that may not have reached equilibrium, and no compound was checked. RPBE has no dispersion term, so can put a state that dispersion binds, as it does a large adsorbed molecule, far too high. The methods' agreement is therefore also counted without it. "], "members": [{"member": "(001)-2×1, in a cell of four dimers", "r²SCAN+rVV10": -0.18, "HSE06-D3(BJ)": -0.13, "rev-vdW-DF2": -0.17, "RPBE": -0.16}, {"member": "(110)", "r²SCAN+rVV10": -0.08, "HSE06-D3(BJ)": -0.05, "rev-vdW-DF2": -0.09, "RPBE": -0.1, "ωB97M-V": -0.08}, {"member": "(111)", "r²SCAN+rVV10": -0.04, "HSE06-D3(BJ)": 0.02, "rev-vdW-DF2": -0.03, "RPBE": -0.03}], "agreement": {"margin": 0.03, "all methods but RPBE": {"on_each_member's_sign": {"agree": 2, "disagree": 0, "too_close_to_tell": 1}, "on_each_pair's_order": {"agree": 3, "disagree": 0}}, "all methods": {"on_each_member's_sign": {"agree": 2, "disagree": 0, "too_close_to_tell": 1}, "on_each_pair's_order": {"agree": 3, "disagree": 0}}, "HSE06-D3(BJ) against r²SCAN+rVV10": {"on_each_member's_sign": {"agree": 2, "disagree": 0, "too_close_to_tell": 1}, "on_each_pair's_order": {"agree": 3, "disagree": 0}, "mean_difference": 0.0467, "mean_absolute_difference_as_percent_of_the_mean_size": 46.7, "mean_absolute_difference_in_changes_between_members_as_percent_of_their_mean_size": 21.4}, "rev-vdW-DF2 against r²SCAN+rVV10": {"on_each_member's_sign": {"agree": 2, "disagree": 0, "too_close_to_tell": 1}, "on_each_pair's_order": {"agree": 3, "disagree": 0}, "mean_difference": 0.00333, "mean_absolute_difference_as_percent_of_the_mean_size": 10.0, "mean_absolute_difference_in_changes_between_members_as_percent_of_their_mean_size": 14.3}, "RPBE against r²SCAN+rVV10": {"on_each_member's_sign": {"agree": 2, "disagree": 0, "too_close_to_tell": 1}, "on_each_pair's_order": {"agree": 3, "disagree": 0}, "mean_difference": 0.00333, "mean_absolute_difference_as_percent_of_the_mean_size": 16.7, "mean_absolute_difference_in_changes_between_members_as_percent_of_their_mean_size": 28.6}}}]}